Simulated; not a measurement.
{"formula": "CaAg3Ga2", "space_group": "P6/mmm", "property": "orbital make-up of the electronic states", "method": {"name": "r²SCAN, with Löwdin's projections of the states", "program": "our DFT code", "known_error": "In our tests on 61 crystals, our DFT code and VASP agreed within 0.05 eV on a centre and 1 point on a share nine times in ten, but another choice of orbitals often changes a share by 10 to 60% of itself, and typically moves a centre by 0.1 eV, or by 0.3 for an early metal's d and 0.7 for a metal's p."}, "notes": ["Our DFT code projects the states on free atoms' orbitals, made orthogonal by Löwdin's method, and our own script averages over energy, so counts and shares are approximate.", "A shell's centre is the mean energy of the middle 80% of its filled states, over all its element's atoms, and its marks are the means around their 10% and 90% points. Its count includes its share of the bonds, so a formally empty shell has one too.", "Energies are from the Fermi level, and states are counted down to −12 eV, or −17 for Ga 4s and Ga 4p. A shell may have gaps between its marks, so its centre is a mean and needn't be a level. Weight in a distant band can pull a mark far out, and the centre too.", "Densities of states are of both spins, and are converged to about 5%, except beside narrow peaks and in dips. Those at the Fermi level are averaged over about 0.1 eV, so beside a steep edge they take in its tail.", "The rest of the states lies in shells that aren't named, such as most elements' outer s, or in no orbital, as between the atoms. Most metals' empty p shells aren't projected on, so their neighbours' counts and shares take in part of that weight.", "The empty d shell of Ca is projected on for the shares, and not for the counts.", "The d shell of Ca is wide enough to take in part of the neighbours' states, so its weight at the Fermi level can be too high."], "structure": {"cell": {"a": 5.661, "c": 4.286}, "sites": [["Ca", "1a", 0, 0, 0], ["Ag", "3g", 0.5, 0, 0.5], ["Ga", "2c", "1/3", "2/3", 0]], "relaxed_in": "r²SCAN", "starting_structure": "a calculated one from the Alexandria database"}, "values": {"filled_shells": {"Ag 4d": {"electrons_per_atom": 9.8, "centre_eV": -5.33, "lower_mark_eV": -6.5, "upper_mark_eV": -4.3}, "Ga 4s": {"electrons_per_atom": 1.4, "centre_eV": -6.58, "lower_mark_eV": -9.0, "upper_mark_eV": -1.6}, "Ga 4p": {"electrons_per_atom": 2.7, "centre_eV": -3.07, "lower_mark_eV": -6.7, "upper_mark_eV": -0.6}}, "states_at_the_fermi_level_per_eV_per_atom": 0.38, "mean_states_per_eV_per_atom_in_ranges_from_the_fermi_level": {"−1.5 to 0 eV": 0.33, "−0.3 to 0 eV": 0.42, "0 to 0.3 eV": 0.33, "0 to 1.5 eV": 0.37}, "shares_at_the_fermi_level_percent": {"Ga 4p": 39, "Ca 3d": 22, "Ga 4s": 8, "Ag 4d": 7, "the rest": 24}, "states_at_the_fermi_level_per_eV_per_atom_of_its_element": {"Ca 3d": 0.49, "Ag 4d": 0.057, "Ga 4s": 0.09, "Ga 4p": 0.44}}, "ground_state": {"method": "r²SCAN", "program": "our DFT code", "energy_above_hull_meV_per_atom": 73, "magnetic_order": "none"}, "notes_on_the_results": {"notes": ["Within 1.5 eV of the Fermi level the density of states, per eV and atom and averaged over about 0.1 eV, is highest (0.44) at +0.55 eV. Within 1.5 eV of the Fermi level it is lowest (0.26) at −0.75 eV."]}, "run_times": {"this_property": ["Our DFT code, r²SCAN single point with density of states, 2 runs (6 atoms, 392 k-points, 2,940-point k-mesh for the density of states): 28 to 29 s each on 4 vCPUs (Intel Xeon).", "Of these, the runs added for the analysis of the shells (methods run: r²SCAN) used 1.9 vCPU-minutes.", "Of these, the runs added for the analysis of the Fermi level (methods run: r²SCAN) used 1.9 vCPU-minutes.", "A calculation may also rest on runs that weren't added for it."]}}